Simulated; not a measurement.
{"formula": "Si", "space_group": "Cmcm", "property": "point defect", "of": {"defect": "Ga on Si's site", "site": ["Si", "8f", 0, 0.4287, 0.1573]}, "method": {"name": "HSE06 supercell at one k-point, with the atoms held where r²SCAN left them after a search in PBEsol, and corrected for its size", "program": "VASP 6.6.1, with our DFT code for the band gap and the permittivities, and pydefect 0.10.1 for the correction", "known_error": "Only two deep acceptors' levels were checked, which were 0.06 and 0.13 eV deeper than measured."}, "notes": ["Only the nearest neighbours are listed, so longer bonds may be left out.", "A shallow level's depth isn't the hybrid's own, since the model takes its mass and permittivity from the study in r²SCAN."], "caution": "The crystal's structure or ground state is in some doubt; see the notes after the results.", "structure": {"cell": {"a": 3.83, "b": 10.719, "c": 12.685}, "sites": [["Si", "8f", 0, 0.0287, 0.0906], ["Si", "8f", 0, 0.2427, 0.0549], ["Si", "8f", 0, 0.4287, 0.1573]], "relaxed_in": "r²SCAN", "starting_structure": "a calculated one from the Materials Project"}, "values": {"host_band_gap_eV": 1.03, "stable_charges": [0, -1], "transition_levels": [{"charges": "0/-1", "above_valence_band_eV": 0.03, "below_conduction_band_eV": 1.0, "kind": "shallow acceptor"}]}, "measured": ["Measured on Si (Fd-3m): defect level above the valence band 0.071 eV (for Ga, acceptor ionization energy).", "Measured on Si (diamond, Fd-3m): defect level above the valence band 0.074 eV (for Ga, acceptor).", "Measured on Si (Fd-3m): defect level above the valence band 72 meV (for Ga, shallow acceptor).", "Measured on Si (Fd-3m): defect level above the valence band 0.071 eV (for Ga, acceptor, substitutional).", "Measured on Si (Fd-3m): defect level above the valence band 71 meV, or 0.071 eV (for Ga, acceptor, ground state).", "Measured on Si (diamond, Fd-3m): defect level above the valence band 72 meV (for Ga, acceptor, substitutional)."], "ground_state": {"method": "r²SCAN", "program": "our DFT code", "energy_above_hull_meV_per_atom": 110, "magnetic_order": "none"}, "notes_on_the_results": {"notes": ["Charges from +1 to −1 were calculated, in a supercell of 60 atoms whose images lie 10.7 Å apart. There, at one mean-value k-point, away from Γ, VASP relaxed eight defect structures with PBEsol, and then, with r²SCAN, the best at each charge that the defect held. A relaxation stops, often at its first step in the second functional, once it is predicted to gain under 4 meV more in the first or 8 meV in the second, and that gain is counted. One that runs out of steps may have up to 50 meV left. The size correction (after Kumagai and Oba) uses a static permittivity of 10.4 to 12.9 by axis. Of three sites it is on the one that is lowest at a charge of −1, by 0.08 and 0.12 eV in PBEsol. Its other charges were started only there, and on another site its levels may differ.", "VASP then ran HSE06 on two of the defect's structures and on the perfect cell, with the atoms held. Those are the states that were stable in r²SCAN or might become so, and the hybrid hasn't tested any other charge. The valence-band top is the perfect cell's highest level, moved by r²SCAN's step from its k-point to the true top, and the gap of 1.0 eV is HSE06's by our DFT code.", "As the Fermi level rises through the gap, the defect's charge goes from 0 to −1. (0/−1) is shallow: no deeper state of its hole was found, and a hydrogen-like model with a calculated band mass of 0.31 free-electron masses binds it by roughly 0.032 eV. No positive state was found to be stable in the gap.", "Counting from the valence-band top, the study from r²SCAN's energies, in the same gap, has (0/−1) shallow, about 0.032 eV from the valence-band top by a hydrogen-like model.", "At a charge of −1, it has 4 Si at 2.36 to 2.41 Å, where Si had 4 Si at 2.35 to 2.38 Å.", "The remaining notes are on the crystal's structure and ground state.", "Another structure of this formula, a measured one (COD 4104917) in space group Fd-3m, lies 110 meV per atom below the crystal.", "At its size, the gap in r²SCAN is typically 20 to 40% too narrow, by our tests, and can be under half the real one."]}, "run_times": {"this_property": ["Our DFT code, r²SCAN single point (12 atoms, 40 k-points): 6 s on 4 vCPUs (AMD EPYC).", "Our DFT code, HSE06 single point with band energies (12 atoms, 96 k-points, bands at 2 k-points): 2.2 min on 16 vCPUs (AMD EPYC).", "Our DFT code, r²SCAN single point with band energies (12 atoms, 96 k-points, bands at 4 k-points): 9 s on 4 vCPUs (AMD EPYC).", "Our DFT code, r²SCAN DFPT Γ-point phonons, permittivity and Born charges with their ground state (12 atoms, 180 k-points, 640-point k-mesh for the density and further k-points of its own for the field's response): 2.1 min on 16 vCPUs (AMD EPYC).", "pydefect, finite-size charge corrections, 9 runs: 2 to 3 s each on 4 vCPUs (Intel Xeon), summing to 19 s.", "Its runs, timed or not, include those on the perfect crystal, and the semilocal search for the defect's structures."]}}